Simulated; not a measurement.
{"material": "amorphous Sr₀.₆La₀.₄O₀.₈₇N₀.₂₂ on GaN", "family": "amorphous insulators on GaN and silicon carbide", "design": {"channel": "GaN", "host": "Sr", "guest": "La", "share": 0.4, "nitrogen": 0.2}, "what": "one periodic stack of amorphous Sr₀.₆La₀.₄O₀.₈₇N₀.₂₂ and GaN(0001), with two interfaces", "formula": "Ga120La20Sr30H18N132O51", "method": "Quenched from the melt with the learned potential PET-MAD, and partly relaxed in r²SCAN with the channel's inner planes held. The barriers use this stack's line-up, HSE06 edges for the channel, and dielectric-dependent PBE0 edges for the vibrating glass. The channel is two mirrored halves, whose backs are capped with hydrogen and face each other across a gap.", "check_against_measurements": {"summary": "Barriers for holes were compared with 18 photoemission values from three groups, mostly of simple oxides on GaN. A change of insulator within one group's values was 0.63 eV off, against 1.03 eV for predicting no change, but among the metal oxides alone it was hardly better than predicting no change. Barriers for electrons failed the same check (1.6 eV off, no better than no change), and oxynitrides, the interface's own dipole and the other properties are unchecked.", "properties": {"barrier for holes": {"bar": "missed, with an error in a change of 0.63 eV, where 0.5 was allowed and predicting no change gives 1.03", "least_change_taken_as_resolved": "0.65 eV"}}, "failed": {"barrier for electrons": "an error in a change of 1.63 eV, against a bar of 0.50 and 1.60 for predicting no change"}}, "known_limit": "Against 12 measured cases on GaN and SiC, ten of this method's conduction edges were within about 0.8 eV, as often high as low. MgO's was about 3 eV too low, and that of an oxide of Al and Ti 1.5 eV too high. So a change in the barrier for electrons between insulators was no better than predicting none.", "caveats": ["By our own rule, a cell is partly crystallised if its cations' strongest Bragg peak is over half a perfect crystal's. Glassy ones have 0.15 to 0.4 of it, and some lie between.", "The hybrid's gaps of these glasses can miss those of real films by about 2 eV either way. Silica's is 9.9 eV against a measured 8.9 (Afanas'ev and Stesmans, 2000), and MgO's barriers on GaN are 2.3 eV for holes and 0.1 for electrons, against a measured 1.2 and 2.8 (Supardan and colleagues, 2019)."], "quench_ps": 13.8, "partly_crystallised": false, "strongest_bragg_peak_of_the_cations": 0.3, "barriers_ev": {"electrons": 0.086, "holes": -0.807}, "r2scan_gap_at_one_k_point_ev": 0.547, "largest_force_left_ev_angstrom": 0.315, "structure_from_learned_potential": {"lattice_angstrom": [[9.567, 5.524, 0.0], [-9.567, 5.524, 0.0], [0.0, 0.0, 54.44]], "sites_fractional": [["Ga", 0.9769, 0.4853, 0.5152], ["Ga", 0.16, 0.8541, 0.5149], ["Ga", 0.0224, 0.0073, 0.5144], ["Ga", 0.1562, 0.3301, 0.516], ["Ga", 0.3348, 0.672, 0.518], ["Ga", 0.3193, 0.1522, 0.5145], ["Ga", 0.4983, 0.4896, 0.5181], ["Ga", 0.6708, 0.832, 0.5175], ["Ga", 0.5018, 0.0014, 0.5153], ["Ga", 0.6823, 0.3309, 0.5152], ["Ga", 0.846, 0.673, 0.517], ["Ga", 0.835, 0.1853, 0.515], ["N", 0.1582, 0.6688, 0.5083], ["N", 0.3372, 0.9968, 0.5019], ["N", 0.1715, 0.1788, 0.5018], ["N", 0.3318, 0.5002, 0.5066], ["N", 0.5033, 0.833, 0.505], ["N", 0.501, 0.3224, 0.5062], ["N", 0.6664, 0.6625, 0.5058], ["N", 0.8427, 0.0092, 0.5078], ["N", 0.6626, 0.1594, 0.5015], ["N", 0.8283, 0.5058, 0.5016], ["N", 0.9946, 0.8364, 0.5006], ["N", 0.004, 0.3389, 0.5013], ["Ga", 0.1653, 0.6668, 0.4691], ["Ga", 0.3345, 0.9997, 0.4669], ["Ga", 0.1671, 0.1685, 0.4667], ["Ga", 0.3331, 0.4998, 0.4691], ["Ga", 0.5007, 0.8334, 0.4685], ["Ga", 0.5007, 0.3319, 0.4688], ["Ga", 0.6673, 0.6656, 0.4691], ["Ga", 0.8346, 0.0012, 0.4689], ["Ga", 0.6658, 0.1657, 0.4667], ["Ga", 0.8327, 0.5013, 0.4669], ["Ga", 0.9986, 0.8326, 0.4663], ["Ga", 0.0009, 0.3339, 0.4666], ["N", 0.0, 0.5, 0.4559], ["N", 0.1667, 0.8333, 0.4559], ["N", 0.0, 0.0, 0.4559], ["N", 0.1667, 0.3333, 0.4559], ["N", 0.3333, 0.6667, 0.4559], ["N", 0.3333, 0.1667, 0.4559], ["N", 0.5, 0.5, 0.4559], ["N", 0.6667, 0.8333, 0.4559], ["N", 0.5, 0.0, 0.4559], ["N", 0.6667, 0.3333, 0.4559], ["N", 0.8333, 0.6667, 0.4559], ["N", 0.8333, 0.1667, 0.4559], ["Ga", 0.0, 0.5, 0.42], ["Ga", 0.1667, 0.8333, 0.42], ["Ga", 0.0, 0.0, 0.42], ["Ga", 0.1667, 0.3333, 0.42], ["Ga", 0.3333, 0.6667, 0.42], ["Ga", 0.3333, 0.1667, 0.42], ["Ga", 0.5, 0.5, 0.42], ["Ga", 0.6667, 0.8333, 0.42], ["Ga", 0.5, 0.0, 0.42], ["Ga", 0.6667, 0.3333, 0.42], ["Ga", 0.8333, 0.6667, 0.42], ["Ga", 0.8333, 0.1667, 0.42], ["N", 0.1667, 0.6667, 0.4082], ["N", 0.3333, 1.0, 0.4082], ["N", 0.1667, 0.1667, 0.4082], ["N", 0.3333, 0.5, 0.4082], ["N", 0.5, 0.8333, 0.4082], ["N", 0.5, 0.3333, 0.4082], ["N", 0.6667, 0.6667, 0.4082], ["N", 0.8333, 1.0, 0.4082], ["N", 0.6667, 0.1667, 0.4082], ["N", 0.8333, 0.5, 0.4082], ["N", 0.0, 0.8333, 0.4082], ["N", 1.0, 0.3333, 0.4082], ["Ga", 0.1667, 0.6667, 0.3723], ["Ga", 0.3333, 1.0, 0.3723], ["Ga", 0.1667, 0.1667, 0.3723], ["Ga", 0.3333, 0.5, 0.3723], ["Ga", 0.5, 0.8333, 0.3723], ["Ga", 0.5, 0.3333, 0.3723], ["Ga", 0.6667, 0.6667, 0.3723], ["Ga", 0.8333, 1.0, 0.3723], ["Ga", 0.6667, 0.1667, 0.3723], ["Ga", 0.8333, 0.5, 0.3723], ["Ga", 0.0, 0.8333, 0.3723], ["Ga", 1.0, 0.3333, 0.3723], ["N", 0.0, 0.5, 0.3605], ["N", 0.1667, 0.8333, 0.3605], ["N", 0.0, 0.0, 0.3605], ["N", 0.1667, 0.3333, 0.3605], ["N", 0.3333, 0.6667, 0.3605], ["N", 0.3333, 0.1667, 0.3605], ["N", 0.5, 0.5, 0.3605], ["N", 0.6667, 0.8333, 0.3605], ["N", 0.5, 0.0, 0.3605], ["N", 0.6667, 0.3333, 0.3605], ["N", 0.8333, 0.6667, 0.3605], ["N", 0.8333, 0.1667, 0.3605], ["Ga", 0.0, 0.5, 0.3246], ["Ga", 0.1667, 0.8333, 0.3246], ["Ga", 0.0, 0.0, 0.3246], ["Ga", 0.1667, 0.3333, 0.3246], ["Ga", 0.3333, 0.6667, 0.3246], ["Ga", 0.3333, 0.1667, 0.3246], ["Ga", 0.5, 0.5, 0.3246], ["Ga", 0.6667, 0.8333, 0.3246], ["Ga", 0.5, 0.0, 0.3246], ["Ga", 0.6667, 0.3333, 0.3246], ["Ga", 0.8333, 0.6667, 0.3246], ["Ga", 0.8333, 0.1667, 0.3246], ["N", 0.1667, 0.6667, 0.3128], ["N", 0.3333, 1.0, 0.3128], ["N", 0.1667, 0.1667, 0.3128], ["N", 0.3333, 0.5, 0.3128], ["N", 0.5, 0.8333, 0.3128], ["N", 0.5, 0.3333, 0.3128], ["N", 0.6667, 0.6667, 0.3128], ["N", 0.8333, 1.0, 0.3128], ["N", 0.6667, 0.1667, 0.3128], ["N", 0.8333, 0.5, 0.3128], ["N", 0.0, 0.8333, 0.3128], ["N", 1.0, 0.3333, 0.3128], ["H", 0.3333, 1.0, 0.2941], ["H", 0.1667, 0.1667, 0.2941], ["H", 0.3333, 0.5, 0.2941], ["H", 0.5, 0.8333, 0.2941], ["H", 0.6667, 0.6667, 0.2941], ["H", 0.6667, 0.1667, 0.2941], ["H", 0.8333, 0.5, 0.2941], ["H", 0.0, 0.8333, 0.2941], ["H", 1.0, 0.3333, 0.2941], ["Ga", 0.006, 0.5035, 0.9977], ["Ga", 0.191, 0.8512, 0.9982], ["Ga", 0.9922, 0.0059, 0.9987], ["Ga", 0.1426, 0.3115, 0.002], ["Ga", 0.3438, 0.6672, 0.9969], ["Ga", 0.3334, 0.1622, 0.0105], ["Ga", 0.483, 0.481, 0.9987], ["Ga", 0.6792, 0.8241, 0.9997], ["Ga", 0.483, 0.9914, 0.0004], ["Ga", 0.6698, 0.3267, 0.9972], ["Ga", 0.828, 0.6848, 0.9972], ["Ga", 0.8495, 0.1622, 0.0002], ["N", 0.1752, 0.6726, 0.0092], ["N", 0.3364, 0.0007, 0.0172], ["N", 0.1668, 0.1614, 0.014], ["N", 0.3191, 0.4882, 0.0101], ["N", 0.5073, 0.8325, 0.0102], ["N", 0.5042, 0.3284, 0.0118], ["N", 0.6488, 0.6464, 0.0127], ["N", 0.8285, 0.9922, 0.0141], ["N", 0.6689, 0.1578, 0.0092], ["N", 0.8343, 0.5073, 0.0075], ["N", 0.0118, 0.8413, 0.0089], ["N", 0.9935, 0.3386, 0.0137], ["Ga", 0.1681, 0.6673, 0.0462], ["Ga", 0.3333, 0.9973, 0.0512], ["Ga", 0.1639, 0.1657, 0.0495], ["Ga", 0.3319, 0.4996, 0.0468], ["Ga", 0.5017, 0.8329, 0.0468], ["Ga", 0.5046, 0.337, 0.0484], ["Ga", 0.6649, 0.6645, 0.0477], ["Ga", 0.8322, 0.999, 0.0487], ["Ga", 0.6673, 0.1652, 0.0465], ["Ga", 0.8342, 0.502, 0.0457], ["Ga", 0.0024, 0.8347, 0.0461], ["Ga", 0.9985, 0.3346, 0.0486], ["N", 0.0, 0.5, 0.0595], ["N", 0.1667, 0.8333, 0.0595], ["N", 0.0, 0.0, 0.0595], ["N", 0.1667, 0.3333, 0.0595], ["N", 0.3333, 0.6667, 0.0595], ["N", 0.3333, 0.1667, 0.0595], ["N", 0.5, 0.5, 0.0595], ["N", 0.6667, 0.8333, 0.0595], ["N", 0.5, 0.0, 0.0595], ["N", 0.6667, 0.3333, 0.0595], ["N", 0.8333, 0.6667, 0.0595], ["N", 0.8333, 0.1667, 0.0595], ["Ga", 0.0, 0.5, 0.0954], ["Ga", 0.1667, 0.8333, 0.0954], ["Ga", 0.0, 0.0, 0.0954], ["Ga", 0.1667, 0.3333, 0.0954], ["Ga", 0.3333, 0.6667, 0.0954], ["Ga", 0.3333, 0.1667, 0.0954], ["Ga", 0.5, 0.5, 0.0954], ["Ga", 0.6667, 0.8333, 0.0954], ["Ga", 0.5, 0.0, 0.0954], ["Ga", 0.6667, 0.3333, 0.0954], ["Ga", 0.8333, 0.6667, 0.0954], ["Ga", 0.8333, 0.1667, 0.0954], ["N", 0.1667, 0.6667, 0.1072], ["N", 0.3333, 1.0, 0.1072], ["N", 0.1667, 0.1667, 0.1072], ["N", 0.3333, 0.5, 0.1072], ["N", 0.5, 0.8333, 0.1072], ["N", 0.5, 0.3333, 0.1072], ["N", 0.6667, 0.6667, 0.1072], ["N", 0.8333, 1.0, 0.1072], ["N", 0.6667, 0.1667, 0.1072], ["N", 0.8333, 0.5, 0.1072], ["N", 0.0, 0.8333, 0.1072], ["N", 1.0, 0.3333, 0.1072], ["Ga", 0.1667, 0.6667, 0.1431], ["Ga", 0.3333, 1.0, 0.1431], ["Ga", 0.1667, 0.1667, 0.1431], ["Ga", 0.3333, 0.5, 0.1431], ["Ga", 0.5, 0.8333, 0.1431], ["Ga", 0.5, 0.3333, 0.1431], ["Ga", 0.6667, 0.6667, 0.1431], ["Ga", 0.8333, 1.0, 0.1431], ["Ga", 0.6667, 0.1667, 0.1431], ["Ga", 0.8333, 0.5, 0.1431], ["Ga", 0.0, 0.8333, 0.1431], ["Ga", 1.0, 0.3333, 0.1431], ["N", 0.0, 0.5, 0.1549], ["N", 0.1667, 0.8333, 0.1549], ["N", 0.0, 0.0, 0.1549], ["N", 0.1667, 0.3333, 0.1549], ["N", 0.3333, 0.6667, 0.1549], ["N", 0.3333, 0.1667, 0.1549], ["N", 0.5, 0.5, 0.1549], ["N", 0.6667, 0.8333, 0.1549], ["N", 0.5, 0.0, 0.1549], ["N", 0.6667, 0.3333, 0.1549], ["N", 0.8333, 0.6667, 0.1549], ["N", 0.8333, 0.1667, 0.1549], ["Ga", 0.0, 0.5, 0.1908], ["Ga", 0.1667, 0.8333, 0.1908], ["Ga", 0.0, 0.0, 0.1908], ["Ga", 0.1667, 0.3333, 0.1908], ["Ga", 0.3333, 0.6667, 0.1908], ["Ga", 0.3333, 0.1667, 0.1908], ["Ga", 0.5, 0.5, 0.1908], ["Ga", 0.6667, 0.8333, 0.1908], ["Ga", 0.5, 0.0, 0.1908], ["Ga", 0.6667, 0.3333, 0.1908], ["Ga", 0.8333, 0.6667, 0.1908], ["Ga", 0.8333, 0.1667, 0.1908], ["N", 0.1667, 0.6667, 0.2026], ["N", 0.3333, 1.0, 0.2026], ["N", 0.1667, 0.1667, 0.2026], ["N", 0.3333, 0.5, 0.2026], ["N", 0.5, 0.8333, 0.2026], ["N", 0.5, 0.3333, 0.2026], ["N", 0.6667, 0.6667, 0.2026], ["N", 0.8333, 1.0, 0.2026], ["N", 0.6667, 0.1667, 0.2026], ["N", 0.8333, 0.5, 0.2026], ["N", 0.0, 0.8333, 0.2026], ["N", 1.0, 0.3333, 0.2026], ["H", 0.3333, 1.0, 0.2213], ["H", 0.1667, 0.1667, 0.2213], ["H", 0.3333, 0.5, 0.2213], ["H", 0.5, 0.8333, 0.2213], ["H", 0.6667, 0.6667, 0.2213], ["H", 0.6667, 0.1667, 0.2213], ["H", 0.8333, 0.5, 0.2213], ["H", 0.0, 0.8333, 0.2213], ["H", 1.0, 0.3333, 0.2213], ["N", 0.5209, 0.8425, 0.6274], ["Sr", 0.485, 0.7456, 0.678], ["O", 0.7994, 0.079, 0.5885], ["O", 0.9894, 0.2547, 0.8555], ["Sr", 0.8346, 0.3638, 0.9368], ["O", 0.0821, 0.2815, 0.774], ["Sr", 0.9462, 0.642, 0.8099], ["O", 0.1314, 0.6149, 0.7409], ["O", 0.7392, 0.6313, 0.7235], ["O", 0.3635, 0.5485, 0.7071], ["O", 0.1973, 0.1729, 0.928], ["O", 0.0302, 0.808, 0.7045], ["La", 0.3435, 0.7611, 0.8368], ["O", 0.0932, 0.2905, 0.5495], ["O", 0.0331, 0.0344, 0.7389], ["La", 0.8359, 0.1199, 0.6955], ["Sr", 0.5131, 0.4424, 0.7065], ["O", 0.4237, 0.921, 0.688], ["La", 0.1145, 0.1564, 0.8881], ["La", 0.4936, 0.0866, 0.7171], ["O", 0.9644, 0.0356, 0.6757], ["O", 0.2223, 0.6214, 0.6631], ["O", 0.6949, 0.8822, 0.7052], ["Sr", 0.7645, 0.0725, 0.8949], ["O", 0.3714, 0.8806, 0.9129], ["La", 0.5475, 0.8907, 0.5771], ["O", 0.7422, 0.1341, 0.6602], ["Sr", 0.7931, 0.9954, 0.6298], ["Sr", 0.5809, 0.6388, 0.6267], ["N", 0.7404, 0.0927, 0.7959], ["N", 0.9893, 0.2554, 0.9135], ["O", 0.3934, 0.6912, 0.9635], ["O", 0.8096, 0.4761, 0.7759], ["La", 0.8231, 0.7786, 0.6882], ["O", 0.3319, 0.2114, 0.8726], ["La", 0.6642, 0.2435, 0.7798], ["O", 0.4371, 0.4301, 0.9654], ["O", 0.0814, 0.8469, 0.7832], ["Sr", 0.2553, 0.7768, 0.7717], ["N", 0.8291, 0.3331, 0.5384], ["O", 0.3903, 0.3717, 0.7491], ["N", 0.1714, 0.0076, 0.54], ["La", 0.2726, 0.6725, 0.6222], ["O", 0.6207, 0.6235, 0.6691], ["La", 0.1683, 0.3594, 0.9446], ["O", 0.3109, 0.9779, 0.7405], ["Sr", 0.1274, 0.3858, 0.8147], ["O", 0.6604, 0.8915, 0.9255], ["Sr", 0.5855, 0.7213, 0.739], ["Sr", 0.9125, 0.9482, 0.5698], ["La", 0.8809, 0.102, 0.7601], ["O", 0.605, 0.6018, 0.8853], ["O", 0.8859, 0.6639, 0.8529], ["O", 0.4848, 0.4544, 0.5517], ["Sr", 0.6338, 0.8214, 0.8003], ["Sr", 0.7006, 0.6192, 0.5696], ["O", 0.2982, 0.8759, 0.5912], ["La", 0.2305, 0.4598, 0.7454], ["Sr", 0.179, 0.4099, 0.6783], ["O", 0.2765, 0.9016, 0.8554], ["Sr", 0.4232, 0.4563, 0.8555], ["O", 0.6402, 0.2805, 0.9643], ["O", 0.7801, 0.8543, 0.7663], ["O", 0.2475, 0.5405, 0.9157], ["N", 0.3387, 0.9387, 0.9708], ["O", 0.4179, 0.2052, 0.694], ["La", 0.9232, 0.3058, 0.5741], ["La", 0.9454, 0.8009, 0.7494], ["Sr", 0.7307, 0.4565, 0.876], ["Sr", 0.0618, 0.7827, 0.8818], ["O", 0.6122, 0.6239, 0.825], ["O", 0.0887, 0.527, 0.589], ["O", 0.3187, 0.3388, 0.8178], ["Sr", 0.4065, 0.2131, 0.9508], ["Sr", 0.161, 0.0576, 0.7017], ["La", 0.7473, 0.7713, 0.8594], ["O", 0.1571, 0.6287, 0.8131], ["La", 0.4859, 0.4655, 0.7894], ["O", 0.3496, 0.5234, 0.6125], ["La", 0.531, 0.9805, 0.9445], ["N", 0.9183, 0.6963, 0.5496], ["O", 0.9437, 0.5413, 0.9014], ["La", 0.7492, 0.1311, 0.8381], ["N", 0.7928, 0.7988, 0.9724], ["Sr", 0.242, 0.1263, 0.7659], ["O", 0.9485, 0.9282, 0.8891], ["O", 0.2903, 0.5772, 0.8608], ["La", 0.0736, 0.4456, 0.8853], ["La", 0.4485, 0.0807, 0.8829], ["O", 0.3401, 0.6931, 0.5525], ["O", 0.6781, 0.8235, 0.5518], ["Sr", 0.2044, 0.6997, 0.9435], ["Sr", 0.3623, 0.1444, 0.8298], ["O", 0.7268, 0.1946, 0.7387], ["Sr", 0.92, 0.9877, 0.9407], ["N", 0.6106, 0.9006, 0.8561], ["N", 0.6104, 0.2218, 0.8522], ["Sr", 0.1958, 0.7344, 0.7015], ["O", 0.4564, 0.2155, 0.7901], ["N", 0.4154, 0.6371, 0.776], ["O", 0.6219, 0.1641, 0.9144], ["N", 0.0028, 0.1664, 0.9766], ["Sr", 0.2986, 0.4726, 0.5701], ["Sr", 0.3638, 0.09, 0.5696], ["Sr", 0.4543, 0.7256, 0.8953], ["Sr", 0.8944, 0.4545, 0.7339], ["O", 0.7813, 0.7957, 0.6032], ["O", 0.0339, 0.4834, 0.9644], ["Sr", 0.5097, 0.0397, 0.6499], ["La", 0.13, 0.7118, 0.5647], ["O", 0.0202, 0.3371, 0.7113], ["Sr", 0.5809, 0.657, 0.9461], ["O", 0.5121, 0.0302, 0.5494]]}, "structure_after_r2scan": {"lattice_angstrom": [[9.567, 5.524, 0.0], [-9.567, 5.524, 0.0], [0.0, 0.0, 54.44]], "sites_fractional": [["Ga", 0.9771, 0.485, 0.5154], ["Ga", 0.1607, 0.8559, 0.5145], ["Ga", 0.0225, 0.0086, 0.5142], ["Ga", 0.159, 0.3318, 0.5158], ["Ga", 0.3354, 0.6722, 0.5185], ["Ga", 0.3189, 0.1526, 0.5144], ["Ga", 0.497, 0.4901, 0.5182], ["Ga", 0.6713, 0.8303, 0.5171], ["Ga", 0.5013, 0.0018, 0.5155], ["Ga", 0.682, 0.3308, 0.5152], ["Ga", 0.8473, 0.6731, 0.5166], ["Ga", 0.8348, 0.1847, 0.5148], ["N", 0.1586, 0.6702, 0.5089], ["N", 0.3379, 0.9982, 0.5018], ["N", 0.172, 0.1793, 0.5015], ["N", 0.3325, 0.5017, 0.5062], ["N", 0.5036, 0.8334, 0.5051], ["N", 0.5006, 0.3232, 0.5064], ["N", 0.6666, 0.661, 0.5055], ["N", 0.8425, 0.0091, 0.5075], ["N", 0.6627, 0.1598, 0.5016], ["N", 0.829, 0.5046, 0.5015], ["N", 0.9951, 0.8375, 0.5004], ["N", 0.0043, 0.3388, 0.5014], ["Ga", 0.1652, 0.667, 0.4692], ["Ga", 0.3348, 1.0, 0.4668], ["Ga", 0.1672, 0.1686, 0.4665], ["Ga", 0.3333, 0.5001, 0.469], ["Ga", 0.5007, 0.8337, 0.4686], ["Ga", 0.5007, 0.3321, 0.4689], ["Ga", 0.667, 0.6651, 0.469], ["Ga", 0.8347, 0.0013, 0.4689], ["Ga", 0.6657, 0.1657, 0.4668], ["Ga", 0.8327, 0.5011, 0.4669], ["Ga", 0.9985, 0.8327, 0.4661], ["Ga", 0.0011, 0.3339, 0.4667], ["N", 0.0, 0.5, 0.4559], ["N", 0.1667, 0.8333, 0.4559], ["N", 0.0, 0.0, 0.4559], ["N", 0.1667, 0.3333, 0.4559], ["N", 0.3333, 0.6667, 0.4559], ["N", 0.3333, 0.1667, 0.4559], ["N", 0.5, 0.5, 0.4559], ["N", 0.6667, 0.8333, 0.4559], ["N", 0.5, 0.0, 0.4559], ["N", 0.6667, 0.3333, 0.4559], ["N", 0.8333, 0.6667, 0.4559], ["N", 0.8333, 0.1667, 0.4559], ["Ga", 0.0, 0.5, 0.42], ["Ga", 0.1667, 0.8333, 0.42], ["Ga", 0.0, 0.0, 0.42], ["Ga", 0.1667, 0.3333, 0.42], ["Ga", 0.3333, 0.6667, 0.42], ["Ga", 0.3333, 0.1667, 0.42], ["Ga", 0.5, 0.5, 0.42], ["Ga", 0.6667, 0.8333, 0.42], ["Ga", 0.5, 0.0, 0.42], ["Ga", 0.6667, 0.3333, 0.42], ["Ga", 0.8333, 0.6667, 0.42], ["Ga", 0.8333, 0.1667, 0.42], ["N", 0.1667, 0.6667, 0.4082], ["N", 0.3333, 1.0, 0.4082], ["N", 0.1667, 0.1667, 0.4082], ["N", 0.3333, 0.5, 0.4082], ["N", 0.5, 0.8333, 0.4082], ["N", 0.5, 0.3333, 0.4082], ["N", 0.6667, 0.6667, 0.4082], ["N", 0.8333, 1.0, 0.4082], ["N", 0.6667, 0.1667, 0.4082], ["N", 0.8333, 0.5, 0.4082], ["N", 0.0, 0.8333, 0.4082], ["N", 1.0, 0.3333, 0.4082], ["Ga", 0.1667, 0.6667, 0.3723], ["Ga", 0.3333, 1.0, 0.3723], ["Ga", 0.1667, 0.1667, 0.3723], ["Ga", 0.3333, 0.5, 0.3723], ["Ga", 0.5, 0.8333, 0.3723], ["Ga", 0.5, 0.3333, 0.3723], ["Ga", 0.6667, 0.6667, 0.3723], ["Ga", 0.8333, 1.0, 0.3723], ["Ga", 0.6667, 0.1667, 0.3723], ["Ga", 0.8333, 0.5, 0.3723], ["Ga", 0.0, 0.8333, 0.3723], ["Ga", 1.0, 0.3333, 0.3723], ["N", 0.0, 0.5, 0.3605], ["N", 0.1667, 0.8333, 0.3605], ["N", 0.0, 0.0, 0.3605], ["N", 0.1667, 0.3333, 0.3605], ["N", 0.3333, 0.6667, 0.3605], ["N", 0.3333, 0.1667, 0.3605], ["N", 0.5, 0.5, 0.3605], ["N", 0.6667, 0.8333, 0.3605], ["N", 0.5, 0.0, 0.3605], ["N", 0.6667, 0.3333, 0.3605], ["N", 0.8333, 0.6667, 0.3605], ["N", 0.8333, 0.1667, 0.3605], ["Ga", 0.0, 0.5, 0.3246], ["Ga", 0.1667, 0.8333, 0.3246], ["Ga", 0.0, 0.0, 0.3246], ["Ga", 0.1667, 0.3333, 0.3246], ["Ga", 0.3333, 0.6667, 0.3246], ["Ga", 0.3333, 0.1667, 0.3246], ["Ga", 0.5, 0.5, 0.3246], ["Ga", 0.6667, 0.8333, 0.3246], ["Ga", 0.5, 0.0, 0.3246], ["Ga", 0.6667, 0.3333, 0.3246], ["Ga", 0.8333, 0.6667, 0.3246], ["Ga", 0.8333, 0.1667, 0.3246], ["N", 0.1667, 0.6667, 0.3128], ["N", 0.3333, 1.0, 0.3128], ["N", 0.1667, 0.1667, 0.3128], ["N", 0.3333, 0.5, 0.3128], ["N", 0.5, 0.8333, 0.3128], ["N", 0.5, 0.3333, 0.3128], ["N", 0.6667, 0.6667, 0.3128], ["N", 0.8333, 1.0, 0.3128], ["N", 0.6667, 0.1667, 0.3128], ["N", 0.8333, 0.5, 0.3128], ["N", 0.0, 0.8333, 0.3128], ["N", 1.0, 0.3333, 0.3128], ["H", 0.3333, 1.0, 0.2941], ["H", 0.1667, 0.1667, 0.2941], ["H", 0.3333, 0.5, 0.2941], ["H", 0.5, 0.8333, 0.2941], ["H", 0.6667, 0.6667, 0.2941], ["H", 0.6667, 0.1667, 0.2941], ["H", 0.8333, 0.5, 0.2941], ["H", 0.0, 0.8333, 0.2941], ["H", 1.0, 0.3333, 0.2941], ["Ga", 0.0037, 0.508, 0.9977], ["Ga", 0.1912, 0.8529, 0.9988], ["Ga", 0.985, 0.003, 0.9967], ["Ga", 0.1421, 0.3115, 0.0013], ["Ga", 0.3384, 0.6644, 0.9972], ["Ga", 0.3324, 0.162, 0.0093], ["Ga", 0.4894, 0.4885, 0.9988], ["Ga", 0.6795, 0.8304, 0.0002], ["Ga", 0.4828, 0.9925, 0.0], ["Ga", 0.6671, 0.3271, 0.9972], ["Ga", 0.8287, 0.6898, 0.997], ["Ga", 0.8504, 0.167, 1.0], ["N", 0.1739, 0.6738, 0.0099], ["N", 0.3374, 0.0028, 0.0173], ["N", 0.1647, 0.1597, 0.0131], ["N", 0.3205, 0.4877, 0.0101], ["N", 0.5049, 0.8324, 0.0099], ["N", 0.5028, 0.3301, 0.0116], ["N", 0.6528, 0.6537, 0.0128], ["N", 0.8296, 0.9974, 0.0142], ["N", 0.6685, 0.1595, 0.0093], ["N", 0.8315, 0.5085, 0.0077], ["N", 0.0113, 0.8425, 0.009], ["N", 0.9953, 0.3433, 0.0134], ["Ga", 0.1678, 0.6673, 0.0463], ["Ga", 0.3334, 0.9979, 0.0511], ["Ga", 0.1637, 0.1653, 0.0488], ["Ga", 0.3315, 0.499, 0.0465], ["Ga", 0.5014, 0.8331, 0.0465], ["Ga", 0.5038, 0.3364, 0.048], ["Ga", 0.6653, 0.6651, 0.0478], ["Ga", 0.8328, 0.9996, 0.0486], ["Ga", 0.6672, 0.1651, 0.0463], ["Ga", 0.8337, 0.5023, 0.0455], ["Ga", 0.0025, 0.8354, 0.0459], ["Ga", 0.9987, 0.3351, 0.0483], ["N", 0.0, 0.5, 0.0595], ["N", 0.1667, 0.8333, 0.0595], ["N", 0.0, 0.0, 0.0595], ["N", 0.1667, 0.3333, 0.0595], ["N", 0.3333, 0.6667, 0.0595], ["N", 0.3333, 0.1667, 0.0595], ["N", 0.5, 0.5, 0.0595], ["N", 0.6667, 0.8333, 0.0595], ["N", 0.5, 0.0, 0.0595], ["N", 0.6667, 0.3333, 0.0595], ["N", 0.8333, 0.6667, 0.0595], ["N", 0.8333, 0.1667, 0.0595], ["Ga", 0.0, 0.5, 0.0954], ["Ga", 0.1667, 0.8333, 0.0954], ["Ga", 0.0, 0.0, 0.0954], ["Ga", 0.1667, 0.3333, 0.0954], ["Ga", 0.3333, 0.6667, 0.0954], ["Ga", 0.3333, 0.1667, 0.0954], ["Ga", 0.5, 0.5, 0.0954], ["Ga", 0.6667, 0.8333, 0.0954], ["Ga", 0.5, 0.0, 0.0954], ["Ga", 0.6667, 0.3333, 0.0954], ["Ga", 0.8333, 0.6667, 0.0954], ["Ga", 0.8333, 0.1667, 0.0954], ["N", 0.1667, 0.6667, 0.1072], ["N", 0.3333, 1.0, 0.1072], ["N", 0.1667, 0.1667, 0.1072], ["N", 0.3333, 0.5, 0.1072], ["N", 0.5, 0.8333, 0.1072], ["N", 0.5, 0.3333, 0.1072], ["N", 0.6667, 0.6667, 0.1072], ["N", 0.8333, 1.0, 0.1072], ["N", 0.6667, 0.1667, 0.1072], ["N", 0.8333, 0.5, 0.1072], ["N", 0.0, 0.8333, 0.1072], ["N", 1.0, 0.3333, 0.1072], ["Ga", 0.1667, 0.6667, 0.1431], ["Ga", 0.3333, 1.0, 0.1431], ["Ga", 0.1667, 0.1667, 0.1431], ["Ga", 0.3333, 0.5, 0.1431], ["Ga", 0.5, 0.8333, 0.1431], ["Ga", 0.5, 0.3333, 0.1431], ["Ga", 0.6667, 0.6667, 0.1431], ["Ga", 0.8333, 1.0, 0.1431], ["Ga", 0.6667, 0.1667, 0.1431], ["Ga", 0.8333, 0.5, 0.1431], ["Ga", 0.0, 0.8333, 0.1431], ["Ga", 1.0, 0.3333, 0.1431], ["N", 0.0, 0.5, 0.1549], ["N", 0.1667, 0.8333, 0.1549], ["N", 0.0, 0.0, 0.1549], ["N", 0.1667, 0.3333, 0.1549], ["N", 0.3333, 0.6667, 0.1549], ["N", 0.3333, 0.1667, 0.1549], ["N", 0.5, 0.5, 0.1549], ["N", 0.6667, 0.8333, 0.1549], ["N", 0.5, 0.0, 0.1549], ["N", 0.6667, 0.3333, 0.1549], ["N", 0.8333, 0.6667, 0.1549], ["N", 0.8333, 0.1667, 0.1549], ["Ga", 0.0, 0.5, 0.1908], ["Ga", 0.1667, 0.8333, 0.1908], ["Ga", 0.0, 0.0, 0.1908], ["Ga", 0.1667, 0.3333, 0.1908], ["Ga", 0.3333, 0.6667, 0.1908], ["Ga", 0.3333, 0.1667, 0.1908], ["Ga", 0.5, 0.5, 0.1908], ["Ga", 0.6667, 0.8333, 0.1908], ["Ga", 0.5, 0.0, 0.1908], ["Ga", 0.6667, 0.3333, 0.1908], ["Ga", 0.8333, 0.6667, 0.1908], ["Ga", 0.8333, 0.1667, 0.1908], ["N", 0.1667, 0.6667, 0.2026], ["N", 0.3333, 1.0, 0.2026], ["N", 0.1667, 0.1667, 0.2026], ["N", 0.3333, 0.5, 0.2026], ["N", 0.5, 0.8333, 0.2026], ["N", 0.5, 0.3333, 0.2026], ["N", 0.6667, 0.6667, 0.2026], ["N", 0.8333, 1.0, 0.2026], ["N", 0.6667, 0.1667, 0.2026], ["N", 0.8333, 0.5, 0.2026], ["N", 0.0, 0.8333, 0.2026], ["N", 1.0, 0.3333, 0.2026], ["H", 0.3333, 1.0, 0.2213], ["H", 0.1667, 0.1667, 0.2213], ["H", 0.3333, 0.5, 0.2213], ["H", 0.5, 0.8333, 0.2213], ["H", 0.6667, 0.6667, 0.2213], ["H", 0.6667, 0.1667, 0.2213], ["H", 0.8333, 0.5, 0.2213], ["H", 0.0, 0.8333, 0.2213], ["H", 1.0, 0.3333, 0.2213], ["N", 0.5161, 0.8372, 0.6221], ["Sr", 0.4957, 0.7794, 0.6761], ["O", 0.805, 0.0751, 0.5865], ["O", 0.9477, 0.2567, 0.8597], ["Sr", 0.8273, 0.3991, 0.9357], ["O", 0.0433, 0.3339, 0.768], ["Sr", 0.9332, 0.6695, 0.8066], ["O", 0.1196, 0.6228, 0.7342], ["O", 0.743, 0.6387, 0.7214], ["O", 0.3798, 0.5851, 0.7044], ["O", 0.1938, 0.2024, 0.9269], ["O", 0.0356, 0.8546, 0.7027], ["La", 0.3353, 0.8093, 0.8364], ["O", 0.1031, 0.2969, 0.5493], ["O", 0.0299, 0.073, 0.7382], ["La", 0.8392, 0.1402, 0.6902], ["Sr", 0.5119, 0.4611, 0.7054], ["O", 0.4149, 0.9443, 0.6815], ["La", 0.0987, 0.1831, 0.8874], ["La", 0.4939, 0.1191, 0.7083], ["O", 0.9295, 0.0203, 0.6676], ["O", 0.222, 0.6434, 0.661], ["O", 0.7049, 0.9032, 0.7035], ["Sr", 0.7538, 0.1134, 0.892], ["O", 0.371, 0.9144, 0.9124], ["La", 0.559, 0.8913, 0.5758], ["O", 0.7215, 0.1277, 0.6555], ["Sr", 0.7931, 0.9905, 0.6286], ["Sr", 0.5681, 0.6337, 0.6252], ["N", 0.6952, 0.0971, 0.7908], ["N", 0.9733, 0.2849, 0.9146], ["O", 0.3686, 0.6715, 0.9638], ["O", 0.7693, 0.4724, 0.7765], ["La", 0.8198, 0.7901, 0.6851], ["O", 0.3158, 0.253, 0.8704], ["La", 0.6136, 0.2279, 0.7717], ["O", 0.4702, 0.459, 0.9652], ["O", 0.0761, 0.8637, 0.7761], ["Sr", 0.2499, 0.7868, 0.7666], ["N", 0.8285, 0.3337, 0.5387], ["O", 0.3829, 0.3796, 0.7455], ["N", 0.1703, 0.0079, 0.5395], ["La", 0.2636, 0.6771, 0.6207], ["O", 0.6064, 0.6336, 0.6671], ["La", 0.154, 0.3834, 0.9436], ["O", 0.3713, 0.0206, 0.7421], ["Sr", 0.1537, 0.4595, 0.8047], ["O", 0.6544, 0.9231, 0.9248], ["Sr", 0.5721, 0.7363, 0.7366], ["Sr", 0.9161, 0.9382, 0.5693], ["La", 0.8605, 0.1255, 0.7576], ["O", 0.5973, 0.6329, 0.8822], ["O", 0.8792, 0.6934, 0.85], ["O", 0.4805, 0.4564, 0.552], ["Sr", 0.6085, 0.8347, 0.7978], ["Sr", 0.7031, 0.6123, 0.5691], ["O", 0.2796, 0.8805, 0.593], ["La", 0.2161, 0.4615, 0.7382], ["Sr", 0.2411, 0.4456, 0.6688], ["O", 0.2581, 0.9386, 0.8555], ["Sr", 0.4088, 0.494, 0.8525], ["O", 0.6345, 0.2779, 0.9645], ["O", 0.7625, 0.8735, 0.7641], ["O", 0.241, 0.5655, 0.9136], ["N", 0.3409, 0.9452, 0.9713], ["O", 0.3909, 0.2302, 0.6902], ["La", 0.9289, 0.3022, 0.5732], ["La", 0.9333, 0.8387, 0.7454], ["Sr", 0.717, 0.4843, 0.8728], ["Sr", 0.0456, 0.8056, 0.8808], ["O", 0.6051, 0.6493, 0.8229], ["O", 0.0876, 0.5258, 0.588], ["O", 0.3098, 0.3719, 0.8146], ["Sr", 0.4073, 0.2422, 0.9486], ["Sr", 0.1368, 0.1098, 0.6974], ["La", 0.74, 0.8016, 0.8566], ["O", 0.161, 0.6831, 0.8087], ["La", 0.4813, 0.4808, 0.7864], ["O", 0.322, 0.5021, 0.618], ["La", 0.5366, 0.025, 0.9427], ["N", 0.9217, 0.6985, 0.549], ["O", 0.9283, 0.5633, 0.8988], ["La", 0.7273, 0.1548, 0.8344], ["N", 0.801, 0.8166, 0.9728], ["Sr", 0.2466, 0.1297, 0.7615], ["O", 0.9401, 0.9524, 0.8892], ["O", 0.2753, 0.6154, 0.8584], ["La", 0.0619, 0.4708, 0.8843], ["La", 0.429, 0.1183, 0.883], ["O", 0.3411, 0.6901, 0.553], ["O", 0.6818, 0.8171, 0.5511], ["Sr", 0.2104, 0.7253, 0.9433], ["Sr", 0.3418, 0.173, 0.8295], ["O", 0.7356, 0.2287, 0.7285], ["Sr", 0.911, 0.01, 0.9385], ["N", 0.5986, 0.9253, 0.8525], ["N", 0.5895, 0.2357, 0.8525], ["Sr", 0.1867, 0.7587, 0.6969], ["O", 0.4349, 0.2303, 0.79], ["N", 0.3933, 0.6367, 0.7725], ["O", 0.6092, 0.2077, 0.9134], ["N", 0.0012, 0.1742, 0.976], ["Sr", 0.297, 0.4736, 0.5724], ["Sr", 0.3583, 0.0877, 0.57], ["Sr", 0.4485, 0.758, 0.8935], ["Sr", 0.8722, 0.4922, 0.7373], ["O", 0.7744, 0.7839, 0.6018], ["O", 0.0257, 0.5031, 0.9638], ["Sr", 0.4952, 0.0343, 0.6417], ["La", 0.1288, 0.7129, 0.5642], ["O", 0.0763, 0.3051, 0.6987], ["Sr", 0.5749, 0.6824, 0.9457], ["O", 0.5048, 0.0268, 0.5495]]}, "definitions": "The barrier for holes is the channel's valence edge less the insulator's, and that for electrons is the insulator's conduction edge less the channel's. By our own rule, the glass's valence edge passes over one filled level for every 20 anions, which in oxides usually puts it 0.2 to 0.7 eV under the highest, and with nitrogen can put it further. Its conduction edge passes over up to as many empty levels that are spread over fewer than ten atoms.", "run_times": ["r²SCAN and HSE06 on the channel's crystal (4 atoms): 11 s on 16 vCPUs (Intel Xeon).", "melt, quench and vibrations of the glass with PET-MAD, 6 runs (94 atoms): 2,348 to 2,632 s each on 4 vCPUs (AMD EPYC).", "r²SCAN relaxation of the glass in the DFT code, 6 runs (94 atoms): 159 to 2,312 s each on 16 vCPUs (AMD EPYC, Intel Xeon).", "levels of the glass in the DFT code, once with HSE06 and twice with dielectric-dependent PBE0, 6 runs (94 atoms): 285 to 1,768 s each on 16 vCPUs (AMD EPYC, Intel Xeon).", "melt and quench of the insulator on the channel with PET-MAD, 10 runs (281 atoms): 845 to 4,415 s each on 16 vCPUs (AMD EPYC, Intel Xeon).", "r²SCAN relaxation of the stack in the DFT code, 10 runs (371 atoms): 680 to 1,372 s each on 16 vCPUs (AMD EPYC, Intel Xeon)."]}